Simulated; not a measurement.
{"series": "Responses to fields and strains: ZrO2 with 2 X on cation sites, in a cell of 32 formula units, as a (111) film at +3% strain", "what_changes": "the element X", "about": "These values are gathered from the members' own records, and the series may have further members that aren't given here. A pair of members is compared in the methods that have both. The methods disagree on it if two put it in opposite orders, each by more than any stated margin, and it's otherwise too close to tell if one is within that margin. Signs are counted likewise. A percentage is null where the mean size is within the margin. Agreement between methods doesn't show that they're right.", "quantities": [{"quantity": "the polar phase's static permittivity normal to the film", "methods_and_checks": ["DFT, for one domain at 0 K, from structures that the learned potential PET-MAD proposed. Each functional has its own relaxations. Against measurements, the static permittivity of stress-free cells in r²SCAN+rVV10 had errors of −31 to +145% (8 values) in HfO2 and its alloys and −11 to +27% (6 values) in ZrO2 and its alloys."], "members": [{"member": "Si", "note": "No value in r²SCAN+rVV10. It distorted past our own limits for counting it as that phase, or changed its variant."}, {"member": "Ge", "note": "No value in r²SCAN+rVV10. It distorted past our own limits for counting it as that phase, or changed its variant."}, {"member": "Ce", "note": "In r²SCAN the polar cell lies 27% of the way from the pure phase to the tetragonal phase, so its piezoelectric constants can be far from an undistorted one's.", "r²SCAN+rVV10": 34.3, "r²SCAN": 40.1, "PBEsol": 36.5, "LDA": 33.3}, {"member": "Ti", "note": "In r²SCAN+rVV10 the polar cell lies 27% of the way from the pure phase to the tetragonal phase, so its piezoelectric constants can be far from an undistorted one's.", "r²SCAN+rVV10": 38.2, "LDA": 37.3}], "agreement": {"margin": 0.4, "all methods": {"on_each_member's_sign": {"agree": 2, "disagree": 0}, "on_each_pair's_order": {"agree": 1, "disagree": 0}}, "LDA against r²SCAN+rVV10": {"on_each_member's_sign": {"agree": 2, "disagree": 0}, "on_each_pair's_order": {"agree": 1, "disagree": 0}, "mean_difference": -0.95, "mean_absolute_difference_as_percent_of_the_mean_size": 2.6, "mean_absolute_difference_in_changes_between_members_as_percent_of_their_mean_size": 2.6}}}, {"quantity": "the polar phase's e33, in C/m²", "methods_and_checks": ["DFT, for one domain at 0 K, from structures that the learned potential PET-MAD proposed. Each functional has its own relaxations. Signs are for an axis along the polarisation, as counted from the fluorite structure. This quantity wasn't checked against measurements in HfO2 or ZrO2."], "members": [{"member": "Si", "note": "No value in r²SCAN+rVV10. It distorted past our own limits for counting it as that phase, or changed its variant."}, {"member": "Ge", "note": "No value in r²SCAN+rVV10. It distorted past our own limits for counting it as that phase, or changed its variant."}, {"member": "Ce", "note": "In r²SCAN the polar cell lies 27% of the way from the pure phase to the tetragonal phase, so its piezoelectric constants can be far from an undistorted one's.", "r²SCAN+rVV10": -2.26, "r²SCAN": -2.81, "PBEsol": -2.21, "LDA": -2.03}, {"member": "Ti", "note": "In r²SCAN+rVV10 the polar cell lies 27% of the way from the pure phase to the tetragonal phase, so its piezoelectric constants can be far from an undistorted one's.", "r²SCAN+rVV10": -2.88, "LDA": -2.79}], "agreement": {"margin": 0.015, "all methods": {"on_each_member's_sign": {"agree": 2, "disagree": 0}, "on_each_pair's_order": {"agree": 1, "disagree": 0}}, "LDA against r²SCAN+rVV10": {"on_each_member's_sign": {"agree": 2, "disagree": 0}, "on_each_pair's_order": {"agree": 1, "disagree": 0}, "mean_difference": 0.16, "mean_absolute_difference_as_percent_of_the_mean_size": 6.2, "mean_absolute_difference_in_changes_between_members_as_percent_of_their_mean_size": 22.6}}}, {"quantity": "the polar phase's d33 with its plane clamped, in pm/V", "methods_and_checks": ["DFT, for one domain at 0 K, from structures that the learned potential PET-MAD proposed. Each functional has its own relaxations. Signs are for an axis along the polarisation, as counted from the fluorite structure. This quantity wasn't checked against measurements in HfO2 or ZrO2."], "members": [{"member": "Si", "note": "No value in r²SCAN+rVV10. It distorted past our own limits for counting it as that phase, or changed its variant."}, {"member": "Ge", "note": "No value in r²SCAN+rVV10. It distorted past our own limits for counting it as that phase, or changed its variant."}, {"member": "Ce", "note": "In r²SCAN the polar cell lies 27% of the way from the pure phase to the tetragonal phase, so its piezoelectric constants can be far from an undistorted one's.", "r²SCAN+rVV10": 1.75, "r²SCAN": 4.46, "PBEsol": 2.75, "LDA": 2.93}, {"member": "Ti", "note": "In r²SCAN+rVV10 the polar cell lies 27% of the way from the pure phase to the tetragonal phase, so its piezoelectric constants can be far from an undistorted one's.", "r²SCAN+rVV10": 5.96, "LDA": 6.62}], "agreement": {"margin": 0.05, "all methods": {"on_each_member's_sign": {"agree": 2, "disagree": 0}, "on_each_pair's_order": {"agree": 1, "disagree": 0}}, "LDA against r²SCAN+rVV10": {"on_each_member's_sign": {"agree": 2, "disagree": 0}, "on_each_pair's_order": {"agree": 1, "disagree": 0}, "mean_difference": 0.92, "mean_absolute_difference_as_percent_of_the_mean_size": 23.9, "mean_absolute_difference_in_changes_between_members_as_percent_of_their_mean_size": 12.4}}}, {"quantity": "the tetragonal phase's static permittivity normal to the film, with its fourfold axis at about 55° to the film's normal", "methods_and_checks": ["DFT, for one domain at 0 K, from structures that the learned potential PET-MAD proposed. Each functional has its own relaxations. Against measurements, the static permittivity of stress-free cells in r²SCAN+rVV10 had errors of −31 to +145% (8 values) in HfO2 and its alloys and −11 to +27% (6 values) in ZrO2 and its alloys."], "members": [{"member": "Si", "note": "In every method the tetragonal cell has distorted with the cell's own period, and only 27% of the Hf and Zr that could have eight bonds keep them. That can halve its permittivity.", "r²SCAN+rVV10": 22.9, "r²SCAN": 23.3, "PBEsol": 23.9, "LDA": 22.6}, {"member": "Ge", "note": "In every method the tetragonal cell has distorted with the cell's own period, and only 33 to 53% of the Hf and Zr that could have eight bonds keep them. That can halve its permittivity.", "r²SCAN+rVV10": 25.6, "r²SCAN": 25.7, "PBEsol": 28.9, "LDA": 35.3}, {"member": "Ce", "note": "In every method the tetragonal cell has distorted with the cell's own period, and only 7 to 13% of the Hf and Zr that could have eight bonds keep them. That can halve its permittivity.", "r²SCAN+rVV10": 26.7, "r²SCAN": 27.9, "PBEsol": 28.1, "LDA": 26.1}, {"member": "Ti", "note": "In every method the tetragonal cell has distorted with the cell's own period, and only 33 to 60% of the Hf and Zr that could have eight bonds keep them. That can halve its permittivity.", "r²SCAN+rVV10": 29.4, "r²SCAN": 32.4, "PBEsol": 30.6, "LDA": 27.9}], "agreement": {"margin": 0.3, "all methods": {"on_each_member's_sign": {"agree": 4, "disagree": 0}, "on_each_pair's_order": {"agree": 4, "disagree": 2}}, "r²SCAN against r²SCAN+rVV10": {"on_each_member's_sign": {"agree": 4, "disagree": 0}, "on_each_pair's_order": {"agree": 6, "disagree": 0}, "mean_difference": 1.17, "mean_absolute_difference_as_percent_of_the_mean_size": 4.5, "mean_absolute_difference_in_changes_between_members_as_percent_of_their_mean_size": 46.1}, "PBEsol against r²SCAN+rVV10": {"on_each_member's_sign": {"agree": 4, "disagree": 0}, "on_each_pair's_order": {"agree": 5, "disagree": 1}, "mean_difference": 1.73, "mean_absolute_difference_as_percent_of_the_mean_size": 6.6, "mean_absolute_difference_in_changes_between_members_as_percent_of_their_mean_size": 34.5}, "LDA against r²SCAN+rVV10": {"on_each_member's_sign": {"agree": 4, "disagree": 0}, "on_each_pair's_order": {"agree": 4, "disagree": 2}, "mean_difference": 1.83, "mean_absolute_difference_as_percent_of_the_mean_size": 11.6, "mean_absolute_difference_in_changes_between_members_as_percent_of_their_mean_size": 164.6}}}, {"quantity": "the monoclinic phase's static permittivity normal to the film, with its long axis (when stress-free) at about 55° to the film's normal, its twofold axis at about 55° to the film's normal and the normal within its obtuse angle", "methods_and_checks": ["DFT, for one domain at 0 K, from structures that the learned potential PET-MAD proposed. Each functional has its own relaxations. Against measurements, the static permittivity of stress-free cells in r²SCAN+rVV10 had errors of −31 to +145% (8 values) in HfO2 and its alloys and −11 to +27% (6 values) in ZrO2 and its alloys."], "members": [{"member": "Si", "r²SCAN+rVV10": 20.9, "r²SCAN": 20.8, "PBEsol": 21.8, "LDA": 20.6}, {"member": "Ge", "r²SCAN+rVV10": 21.1, "r²SCAN": 21.4, "PBEsol": 22.0, "LDA": 20.8}, {"member": "Ce", "r²SCAN+rVV10": 22.8, "r²SCAN": 23.2, "PBEsol": 23.6, "LDA": 22.2}, {"member": "Ti", "r²SCAN+rVV10": 23.4, "r²SCAN": 23.8, "PBEsol": 24.2, "LDA": 22.6}], "agreement": {"margin": 0.2, "all methods": {"on_each_member's_sign": {"agree": 4, "disagree": 0}, "on_each_pair's_order": {"agree": 5, "disagree": 0, "too_close_to_tell": 1}}, "r²SCAN against r²SCAN+rVV10": {"on_each_member's_sign": {"agree": 4, "disagree": 0}, "on_each_pair's_order": {"agree": 5, "disagree": 0, "too_close_to_tell": 1}, "mean_difference": 0.25, "mean_absolute_difference_as_percent_of_the_mean_size": 1.4, "mean_absolute_difference_in_changes_between_members_as_percent_of_their_mean_size": 17.4}, "PBEsol against r²SCAN+rVV10": {"on_each_member's_sign": {"agree": 4, "disagree": 0}, "on_each_pair's_order": {"agree": 5, "disagree": 0, "too_close_to_tell": 1}, "mean_difference": 0.85, "mean_absolute_difference_as_percent_of_the_mean_size": 3.9, "mean_absolute_difference_in_changes_between_members_as_percent_of_their_mean_size": 4.3}, "LDA against r²SCAN+rVV10": {"on_each_member's_sign": {"agree": 4, "disagree": 0}, "on_each_pair's_order": {"agree": 5, "disagree": 0, "too_close_to_tell": 1}, "mean_difference": -0.5, "mean_absolute_difference_as_percent_of_the_mean_size": 2.3, "mean_absolute_difference_in_changes_between_members_as_percent_of_their_mean_size": 19.6}}}]}